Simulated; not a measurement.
{"formula": "LiY3SiS7", "space_group": "P6_3", "property": "spin–orbit splittings at the band edges", "method": {"name": "r²SCAN with spin–orbit coupling", "program": "dft", "known_error": "In our tests on 11 semiconductors with no atom heavier than tellurium, r²SCAN's split-off energies were typically 5% under the measured ones (in Carrier and Wei, arXiv:cond-mat/0403409), while its gaps are usually too narrow, and its spin splittings have had only one test against measurement (Sakano et al., arXiv:1205.3005)."}, "notes": ["The bands, and so the gap, were made self-consistent with spin–orbit coupling, with no atom moved.", "Coordinates of k are in the reciprocal axes of the conventional cell.", "The remaining notes are on the crystal's structure and ground state.", "The gap in r²SCAN is typically 20 to 30% too narrow, by our tests."], "structure": {"cell": {"a": 9.818, "c": 5.747}, "sites": [["Li", "2a", 0, 0, 0], ["Y", "6c", 0.1339, 0.3592, 0.2817], ["Si", "2b", "1/3", "2/3", 0.8667], ["S", "2b", "1/3", "2/3", 0.5004], ["S", "6c", 0.0946, 0.2484, 0.7358], ["S", "6c", 0.1056, 0.5817, 0.0146]], "relaxed_in": "r²SCAN", "starting_structure": "a guess, made by putting other elements into another crystal's structure, and relaxing or resizing it with learned potentials"}, "values": {"r²SCAN_gap_without_the_coupling_eV": 2.68, "r²SCAN_gap_with_the_coupling_eV": 2.64, "valence_top_at": "near k = (0, 0, 0.06)", "conduction_bottom_at": "K", "valence_spin_splitting_meV": 40, "conduction_spin_splitting_meV": 0}, "ground_state": {"method": "r²SCAN", "program": "dft", "energy_above_hull_meV_per_atom": 0, "magnetic_order": "none"}, "notes_on_the_results": {"notes": ["Without the coupling, neither edge is a threefold level that lies clear of the other bands, so no split-off energy is given.", "Spins at the valence edge: the band's two branches lie 40 meV apart. The edge lies 0.068 Å⁻¹ from Γ, where time reversal makes them meet, and 11 meV higher than the band there. At Γ the level is fourfold, or nearly, so no one linear coefficient describes it. In the directions that were tried, a step of 0.004 Å⁻¹ parts the two levels nearest the gap as an α of up to 0.33 eV Å would, which doesn't count.", "Spins at the conduction edge: the band's two branches lie within 1 meV of each other. The edge is a valley away from the k-points at which time reversal makes them meet, so it has no linear coefficient. Of such points the band comes nearest to the edge at M, 102 meV higher, near which its branches part by 2αk, with α of 0.06 eV Å roughly along [2 1 0], under 0.05 roughly along [0 1 0], and next to nothing at right angles to both."]}, "run_times": {"this_property": ["r²SCAN+SOC single point with band energies (24 atoms, 36 k-points, with a search for the band edges over many further k-points): 85 s on 16 vCPUs (Intel Xeon)."]}}